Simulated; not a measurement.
{"formula": "SrHgOSe", "space_group": "P6_3mc", "property": "electric field gradients and quadrupole couplings", "method": {"name": "r²SCAN", "program": "dft", "known_error": "These runs use's own PAW data, which differ from the ground state's."}, "notes": ["The gradients are for atoms at rest. Vzz is the tensor's principal value of largest size. A coupling is the size of eQVzz/h, for the isotope's tabulated quadrupole moment Q (Stone, IAEA, INDC(NDS)-0833, 2021).", "Spin–orbit coupling is left out, which can move the gradients at and beside Hg. In our tests it moved some heavy elements' by next to nothing, and Bi's in Bi₂Se₃ by over half.", "We haven't compared a gradient at Hg with measurement, so the known error doesn't cover it."], "caution": "The crystal's structure or ground state is in some doubt; see the notes after the results.", "values": {"sites": {"Sr": {"Vzz_1e21_V_per_m2": 10.9, "asymmetry": 0.0, "isotope": "87Sr", "quadrupole_coupling_size_MHz": 80.7, "highest_NQR_line_MHz": 13.5}, "Hg": {"Vzz_1e21_V_per_m2": -20.8, "asymmetry": 0.0, "Vzz_axis": "along c (towards a neighbouring O)", "isotope": "201Hg", "quadrupole_coupling_size_MHz": 194, "highest_NQR_line_MHz": 97.2}, "O": {"Vzz_1e21_V_per_m2": 10.2, "asymmetry": 0.0, "isotope": "17O", "quadrupole_coupling_size_MHz": 6.34, "highest_NQR_line_MHz": 1.9}, "Se": {"Vzz_1e21_V_per_m2": -5.33, "asymmetry": 0.0}}}, "structure": {"cell": {"a": 4.156, "c": 12.546}, "sites": [["Sr", "2b", "1/3", "2/3", 0], ["Hg", "2a", 0, 0, 0.2202], ["O", "2a", 0, 0, 0.0471], ["Se", "2b", "1/3", "2/3", 0.3165]], "relaxed_in": "r²SCAN", "starting_structure": "a calculated one from the Open Quantum Materials Database"}, "ground_state": {"method": "r²SCAN", "program": "dft", "energy_above_hull_meV_per_atom": 88, "magnetic_order": "none"}, "notes_on_the_results": {"notes": ["The remaining notes are on the crystal's structure and ground state.", "Without spin–orbit coupling, a narrow gap in r²SCAN of a compound of Sb, Te, Hg or Tl can be too wide as well as too narrow."]}, "run_times": {"this_property": ["r²SCAN single point with electric field gradients (8 atoms, 243 k-points): 12 s on 4 vCPUs (Intel Xeon)."]}}